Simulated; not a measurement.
{"formula": "Ba3Mn2V4O14F2", "space_group": "C2/m", "property": "band gap and magnetic moments under pressure", "method": {"name": "r²SCAN+U (U = 1.7 eV on Mn and 1 eV on V), from cells of slightly less and more volume with the shape and atoms relaxed, at 0 K", "program": "dft", "known_error": "In our tests of r²SCAN on nine mostly stiff crystals without moments, the gap's dE/d ln V was on average 1.0 eV from the measured one and its dE/dP 7 meV per GPa, though a soft crystal's error per GPa can be many times that, and those tests say nothing of a magnet's slopes."}, "notes": ["The remaining notes are on the crystal's structure and ground state.", "In our tests on oxides of divalent Mn or Ni, the gap in r²SCAN with a U was mostly too narrow, by up to 1.8 eV.", "r²SCAN+U can choose the wrong magnetic order, or give one to a crystal that really has none."], "structure": {"cell": {"a": 14.394, "b": 5.51, "c": 9.628, "beta": 107.06}, "sites": [["Ba", "2a", 0, 0, 0], ["Ba", "4i", 0.3941, 0, 0.6359], ["Mn", "4i", 0.1003, 0, 0.6603], ["V", "4i", 0.2376, 0, 0.2795], ["V", "4i", 0.3699, 0, 0.0892], ["O", "4i", 0.1208, 0, 0.2778], ["O", "4i", 0.2457, 0, 0.0964], ["O", "4i", 0.3869, 0, 0.925], ["O", "8j", 0.0729, 0.256, 0.8151], ["O", "8j", 0.2074, 0.2516, 0.6293], ["F", "4h", 0, 0.231, 0.5]], "relaxed_in": "r²SCAN+U (U = 1.7 eV on Mn and 1 eV on V)", "starting_structure": "a calculated one from the Open Quantum Materials Database"}, "values": {"gap_slope_with_pressure_meV_per_GPa": -65.1, "gap_slope_with_log_volume_eV": 3.58, "least_direct_gap_slope_with_log_volume_eV": 3.58, "log_moment_slope_with_log_volume": 0.04, "hydrostatic_bulk_modulus_GPa": 55.0}, "ground_state": {"method": "r²SCAN+U", "program": "dft", "energy_above_hull_meV_per_atom": 0, "band_gap_eV": 2.9, "magnetic_order": "antiferromagnetic"}, "notes_on_the_results": {"notes": ["With 2% less and more volume (steps of 0.02 in ln V), and the shape and atoms relaxed, in the same magnetic order, the pressure changes by +1.17 and −1.03 GPa, which is a bulk modulus of 55.0 GPa. Each 1% of volume changes a by 0.53%, b by 0.18% and c by 0.26%, and the angles too.", "The r²SCAN+U gap changes by −73 meV when squeezed and by +71 meV when stretched, so dE/d ln V is 3.58 eV and dE/dP is −65.1 meV per GPa.", "The gap stays direct, so the least direct gap has nearly the same slope.", "The integral of the spin density's size, which is 0.39 μB per atom, changes by −0.08% when squeezed and by +0.08% when stretched, so d ln m/d ln V is 0.04."]}, "run_times": {"this_property": ["r²SCAN+U relaxation in a fixed cell, 9 runs (50 atoms, 60 k-points, spin-polarised): from 2.5 min (2 steps) to 5.8 min (6 steps) on 16 vCPUs (AMD EPYC), summing to 38 min.", "r²SCAN+U single point with band energies, 3 runs (50 atoms, 60 k-points, bands at 36 k-points, spin-polarised): 97 s to 1.8 min each on 16 vCPUs (AMD EPYC), summing to 5.1 min.", "Together these used 12 vCPU-hours."]}}